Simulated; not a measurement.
{"formula": "SnSiSe3", "space_group": "P2_1/c", "property": "point defect", "of": {"defect": "Al on Si's site"}, "method": {"name": "r²SCAN+rVV10 supercell at one k-point, searched from several starting structures in PBEsol, corrected for its size, and set against HSE06's band edges", "program": "VASP 6.6.1, with our DFT code for the band edges and the permittivity, and pydefect 0.10.1 for the correction", "known_error": "Twenty-four acceptors' levels were 0.26 eV from measured ones on average, and mostly too deep, and localised holes were up to 0.8 eV too deep; formation energies were 0.5 eV off for Schottky and Frenkel pairs, nearly all in halides, and a like calculation of neutral oxygen vacancies was 0.8 eV off."}, "notes": ["Charges from +1 to −1 were calculated, in a supercell of 60 atoms whose images lie 10.9 Å apart. There, at one mean-value k-point, away from Γ, VASP relaxed nine defect structures with PBEsol, and then, with r²SCAN+rVV10, the best at each charge that the defect held. A relaxation stops, often at its first step in the second functional, once it is predicted to gain under 4 meV more in the first or 8 meV in the second, and that gain is counted. One that runs out of steps may have up to 50 meV left. The size correction (after Kumagai and Oba) uses a static permittivity of 9 to 29 by axis.", "The remaining notes are on the crystal's structure and ground state.", "The gap in r²SCAN+rVV10 is typically 20 to 30% too narrow, by our tests."], "caution": "Some of these results are doubtful; see the notes after them.", "values": {"host_band_gap_eV": 2.21, "stable_charges": [0, -1], "further_charges_may_be_stable": true, "transition_levels": [{"charges": "0/-1", "above_valence_band_eV": 0.26, "below_conduction_band_eV": 1.95}], "formation_energy_with_fermi_level_at_valence_band_top_eV": {"+1": 1.01, "0": 0.59, "-1": 0.84}, "formation_energy_with_fermi_level_in_mid_gap_eV": -0.26, "growth_for_these_energies": {"favours_the_defect": "most", "chemical_potentials_from_elements_at_0_K_eV": {"Al": -1.95, "Si": -0.77}, "in_equilibrium_with": ["the phases into which the crystal would decompose, in its place", "solid SiSe₂ (structure by analogy)", "solid SnSe from the Materials Project", "solid SnSe₂ from the Materials Project", "solid Al₄SnSe₇ (structure by analogy)"]}, "unpaired_electrons": {"0": 1, "-1": 0}}, "structure": {"cell": {"a": 7.502, "b": 10.893, "c": 7.007, "beta": 105.83}, "sites": [["Sn", "4e", 0.1307, 0.0617, 0.2821], ["Si", "4e", 0.3125, 0.7151, 0.4887], ["Se", "4e", 0.0481, 0.6756, 0.9072], ["Se", "4e", 0.23, 0.5156, 0.4224], ["Se", "4e", 0.5102, 0.7237, 0.8065]], "relaxed_in": "r²SCAN+rVV10", "starting_structure": "a calculated one from the Alexandria database"}, "ground_state": {"method": "r²SCAN+rVV10", "program": "our DFT code", "energy_above_hull_meV_per_atom": 10, "magnetic_order": "none"}, "notes_on_the_results": {"notes": ["Aligned by the mean electrostatic potential, HSE06's valence-band top lies 0.17 eV below r²SCAN+rVV10's, and its conduction-band bottom 0.19 eV above r²SCAN+rVV10's, whose gap is 1.84 eV with the supercell's settings. These values leave out spin–orbit coupling, which narrows the ground state's gap by 0.04 eV. Unless it is said below, a deep level stays put while those edges move, so its depth changes by that edge's shift.", "At the level (0/−1) the hole is localised on and around one Sn (one with 5 Se neighbours), though it is at the point of spreading. Its energy is taken from the orbital that it empties, in the distorted cell with that orbital filled, since r²SCAN would spread it out, and moves with the valence-band top from r²SCAN to HSE06. In our tests holes that spread this far over their neighbours came out 0.2 to 0.3 eV too deep in a cell of the usual size. So this acceptor may really be shallow. It isn't known whether the defect can turn positive, since no starting structure put a second hole into the first one's distortion.", "At a charge of −1, it has 4 Se at 2.36 to 2.40 Å, where Si had 4 Se at 2.25 to 2.32 Å. At a charge of 0 the defect has the localised hole. 28% of its orbital is on one Sn, with 44% in all on four Se nearby. The Sn's 5 bonds to Se, of 2.75 to 3.23 Å, shorten by between 0.10 and 0.18 Å. The Sn moves 0.30 Å relative to those neighbours.", "These energies put the crystal 10 meV per atom above its competing phases of other formulas, which is within the functional's error, so it is taken as level with them, which narrows the chemical potentials' range or fixes them.", "The following capture's numbers are only for information, and aren't settled, since the carrier is loosely trapped, and in GaN such a one's emission came out 0.8 eV too low. At a charge of 0 the defect can capture an electron from the conduction-band bottom, which frees 1.95 eV. The atoms then move, by 6.0 amu^½ Å in mass-weighted distance, and give 0.51 eV to phonons, so the emission peaks at 1.44 eV. Of that relaxation, 0.13 eV is the correction for the cell's size, mostly for the ions' polarisation beyond it. The motion and its forces are only those within the cell. By the forces that set off that motion, the phonons' mean energy is 23 meV, and so the Huang–Rhys factor is 23. That makes the band 0.25 eV wide at half its height in the cold, and 0.40 eV at 300 K. The two states' parabolas cross 1.0 eV up, which is the classical barrier to capture without light. Any error in HSE06's gap passes into these energies.", "With the Fermi level less than 1.36 eV below the conduction-band bottom its energy is below zero, so it would form until it had pushed the Fermi level back.", "At a charge of +1, where it isn't stable, the last carriers may be the band's own, which only so small a cell holds near the defect. Only the nearest neighbours are listed, so longer bonds may be left out."]}, "run_times": {"this_property": ["Our DFT code, r²SCAN single point (20 atoms, 20 k-points): 14 s on 4 vCPUs (AMD EPYC).", "Our DFT code, r²SCAN single point (20 atoms, 90 k-points): 15 s on 16 vCPUs (AMD EPYC).", "Our DFT code, r²SCAN single point with band energies, 6 runs (20 atoms): from 10 s (20 k-points, bands at 15 k-points) to 21 s (20 k-points, bands at 62 k-points) on 16 vCPUs, summing to 86 s.", "Our DFT code, r²SCAN single point with band energies (20 atoms, 20 k-points, bands at 4 k-points): 18 s on 4 vCPUs (AMD EPYC).", "Our DFT code, HSE06 single point with band energies (20 atoms, 20 k-points, bands at 4 k-points): 3.2 min on 32 vCPUs (Intel Xeon).", "Our DFT code, r²SCAN DFPT Γ-point phonons, permittivity and Born charges with their ground state (20 atoms, 36 k-points, further k-points of its own for the field's response): 4.3 min on 16 vCPUs (Intel Xeon).", "pydefect, finite-size charge corrections, 11 runs: 2 to 3 s each on 4 vCPUs, summing to 28 s.", "Its runs, timed or not, include those on the perfect crystal, and any on an element, but not those behind its hull of competing phases."]}}